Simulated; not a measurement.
{"formula": "SrCa2Ge", "space_group": "Cmcm", "property": "orbital make-up of the electronic states", "method": {"name": "r²SCAN, with Löwdin's projections of the states", "program": "our DFT code", "known_error": "In our tests on 61 crystals, our DFT code and VASP agreed within 0.05 eV on a centre and 1 point on a share nine times in ten, but another choice of orbitals often changes a share by 10 to 60% of itself, and typically moves a centre by 0.1 eV, or by 0.3 for an early metal's d and 0.7 for a metal's p."}, "notes": ["Our DFT code projects the states on free atoms' orbitals, made orthogonal by Löwdin's method, and our own script averages over energy, so counts and shares are approximate.", "A shell's centre is the mean energy of the middle 80% of its filled states, over all its element's atoms, and its marks are the means around their 10% and 90% points. Its count includes its share of the bonds, so a formally empty shell has one too.", "Energies are from the Fermi level, and states are counted down to −17 eV. A shell may have gaps between its marks, so its centre is a mean and needn't be a level. Weight in a distant band can pull a mark far out, and the centre too.", "Densities of states are of both spins, and are converged to about 5%, except beside narrow peaks and in dips. Those at the Fermi level are averaged over about 0.1 eV, so beside a steep edge they take in its tail.", "The rest of the states lies in shells that aren't named, such as most elements' outer s, or in no orbital, as between the atoms. Most metals' empty p shells aren't projected on, so their neighbours' counts and shares take in part of that weight.", "The empty d shells of Sr and Ca are projected on for the shares, and not for the counts.", "The d shells of Sr and Ca are wide enough to take in part of the neighbours' states, so their weight at the Fermi level can be too high."], "values": {"filled_shells": {"Ge 4s": {"electrons_per_atom": 1.8, "centre_eV": -7.76, "lower_mark_eV": -8.0, "upper_mark_eV": -5.9}, "Ge 4p": {"electrons_per_atom": 4.5, "centre_eV": -1.46, "lower_mark_eV": -2.6, "upper_mark_eV": -0.5}}, "states_at_the_fermi_level_per_eV_per_atom": 0.21, "mean_states_per_eV_per_atom_in_ranges_from_the_fermi_level": {"−1.5 to 0 eV": 0.72, "−0.3 to 0 eV": 0.55, "0 to 0.3 eV": 0.2, "0 to 1.5 eV": 0.78}, "shares_at_the_fermi_level_percent": {"Ca 3d": 33, "Sr 4d": 29, "Ge 4p": 16, "the rest": 21}, "states_at_the_fermi_level_per_eV_per_atom_of_its_element": {"Sr 4d": 0.24, "Ca 3d": 0.14, "Ge 4s": 0.003, "Ge 4p": 0.13}}, "structure": {"cell": {"a": 4.578, "b": 13.125, "c": 9.255}, "sites": [["Sr", "4c", 0, 0.0652, 0.25], ["Ca", "8f", 0, 0.3443, 0.0643], ["Ge", "4c", 0, 0.7535, 0.25]], "relaxed_in": "r²SCAN", "starting_structure": "a calculated one from the Alexandria database"}, "ground_state": {"method": "r²SCAN", "program": "our DFT code", "energy_above_hull_meV_per_atom": null, "magnetic_order": "ferrimagnetic", "kind_of_order_is_decided_in_this_method": false}, "notes_on_the_results": {"notes": ["Within 1.5 eV of the Fermi level the density of states, per eV and atom and averaged over about 0.1 eV, is highest (1.36) at +0.85 eV. Within 1.5 eV of the Fermi level it is lowest (0.17) at +0.10 eV.", "The remaining notes are on the crystal's structure and ground state.", "The magnetic order is undecided, since the lowest states are too close to rank with confidence. The spin density's absolute value adds up to 0.96 μB per formula unit, and the moments within atomic spheres, without their signs, to 0.06. Before it's relaxed, this state lies 14.8 meV per atom below the one without spin. DFT often gives a metal weak moments that the real one lacks, so this one's may not be real.", "The energy above the hull has no value, since the competing phases weren't searched for spins that no one atom holds, which could lower them too. The crystal's state without spin lies at least 83 meV per atom above the hull, by our list of measured and predicted phases in the same method, and perhaps much more."]}, "run_times": {"this_property": ["Our DFT code, r²SCAN single point with density of states, 2 runs (8 atoms, 256 k-points, 1,575-point k-mesh for the density of states, spin-polarised): 8.6 to 9.0 min each on 4 vCPUs (Intel Xeon).", "Our DFT code, r²SCAN single point with density of states, 2 runs (8 atoms, 256 k-points, 1,575-point k-mesh for the density of states, spin-polarised): 2.7 to 2.8 min each on 16 vCPUs (Intel Xeon).", "Together these used 2.6 vCPU-hours.", "Of these, the runs added for the analysis of the shells (methods run: r²SCAN) used 77 vCPU-minutes.", "Of these, the runs added for the analysis of the Fermi level (methods run: r²SCAN) used 81 vCPU-minutes.", "A calculation may also rest on runs that weren't added for it."]}}